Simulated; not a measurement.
{"formula": "Cu4MnSe4", "space_group": "I-42m", "property": "band gap", "method": {"name": "HSE06, without phonons or spin–orbit coupling", "program": "dft", "known_error": "In our tests HSE06 left no gap in two magnets that are measured to have one of about 1 eV or more."}, "notes": ["The calculation keeps the crystal's symmetry, so it could miss a gap that needs orbitals or charges to order, or atoms to pair.", "The remaining notes are on the crystal's structure and ground state.", "r²SCAN can give a metal moments that are too large, or that the real one lacks, and can choose the wrong order."], "structure": {"cell": {"a": 5.568, "c": 11.256}, "sites": [["Cu", "4c", 0, 0.5, 0], ["Cu", "4e", 0, 0, 0.2423], ["Mn", "2a", 0, 0, 0], ["Se", "8i", 0.244, 0.244, 0.3739]], "relaxed_in": "r²SCAN", "starting_structure": "a calculated one from the Alexandria database"}, "values": {"band_gap_eV": 0.0}, "ground_state": {"method": "r²SCAN", "program": "dft", "energy_above_hull_meV_per_atom": 21, "band_gap_eV": 0.0, "magnetic_order": "ferromagnetic"}, "notes_on_the_results": {"notes": ["It isn't counted as a half-metal in HSE06: the minority spin has a gap of 2.61 eV, but the Fermi level lies at or beyond its lower edge."]}, "run_times": {"this_property": ["HSE06 single point with band energies, 2 runs (9 atoms, 5×5×5 k-mesh, bands at 8 k-points, spin-polarised): 6.4 to 6.6 min each on 16 vCPUs (AMD EPYC).", "PBEsol+U single point, 2 runs (9 atoms, 16 k-points, spin-polarised): 10 s each on 4 vCPUs (AMD EPYC).", "PBEsol+U search for the lowest filling of the orbitals (9 atoms, 16 k-points, spin-polarised, light settings): 9 s on 4 vCPUs (AMD EPYC).", "Together these used 3.5 vCPU-hours."]}}